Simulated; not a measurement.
{"step": "NHN* → N2* + H*", "face": "Ir(211)", "about": "Part of a network of reactions for the thermal atomic layer deposition of Ir on itself. The slab was cut from the crystal at rev-vdW-DF2's lattice (a = 3.859 Å), and is 8.5 Å thick, with its lowest 50% of atoms held. It has (111) terraces three atoms wide, between (100) steps. In rev-vdW-DF2's tests of this slab with Cl, CO and an adatom, a finer k-mesh than the energies' moved an energy of adsorption by up to 0.008 eV (0.4%), a wider cell (where the site was the same) by 0.009 eV (0.5%), and more held layers by 0.02 eV (1.2%), where the percentages are of those energies' mean size.", "method": "Plane-wave PAW DFT in our DFT code. rev-vdW-DF2 made the structures and vibrations, from starts that learned potentials proposed, and r²SCAN+rVV10, optB88-vdW and RPBE are single points on those structures. optB88-vdW is close kin to rev-vdW-DF2, so their agreement shows little, and RPBE has no dispersion, so it binds large fragments too weakly. A star marks what is adsorbed. Each fragment is alone in its cell on a clean face, where a film that grows is crowded and rough. Energies are electronic, with no zero-point energy unless they say so. The slab is Ir72, with its lowest 36 atoms held, in a cell of 1.09 nm² by 25 Å, with a dipole correction. Its k-mesh is 2×2 shifted for structures and 3×3 shifted for energies, which are extrapolated from a Gaussian smearing of 0.2 eV. Each energy had a search for lower electronic states. rev-vdW-DF2's also tested for a magnet, and the other methods have spin only where it found one. Wavenumbers are with the slab held still, so by the reduced mass the stretch of a bond to one of its atoms is too low, by up to about half where that atom is much the lighter. Reactants and products are each at their lowest found, and apart, from runs that aren't among those timed here. Atoms count as bonded within 1.22 times the sum of their covalent radii plus 0.1 Å, and hollows of different stacking aren't told apart.", "search": "The learned potential PET-MAD began 18 scans and 40 guesses with the bonds half made, and refined the lowest, which it also tried at 24 other places. Another learned potential climbed from 32 copies of the lowest tops. DFT tried 4 of the lowest paths, and a lower one may exist. Moves between sites and conformers are taken to be faster than the step. One calculator jumped between all these structures, which is the likely cause of any warning on its trajectory's energy.", "known_errors": ["Against 15 barriers of small molecules on Ru, Rh, Ir and NiAl, derived from measurements (three are those of functionals that match molecular beams, one of them RPBE), the mean absolute error was 0.41 eV (46% of the mean size) in rev-vdW-DF2, 0.50 (55%) in r²SCAN+rVV10, 0.35 (39%) in optB88-vdW and 0.16 (18%) in RPBE. On average rev-vdW-DF2 put the 7 from the gas 0.56 eV (77%) too low, the 5 splittings on the surface 0.29 eV (31%) too low and the 3 recombinations 0.28 eV (22%) too high. In rev-vdW-DF2, 29 differences between them of over 0.2 eV (0.87 on average) were 58% off, and 86% had the right sign. So rev-vdW-DF2 missed our pass mark (0.2 eV and 25%, with differences under 50% off and 85% right in sign). RPBE met it. Trends between faces are barely tested. No measured case had a halogen, a precursor or a large ligand, or was on Mo or a silicide.", "A random 162 steps were searched again on PET-MAD alone, about three times as hard and from another seed. In rev-vdW-DF2 its top was over 0.1 eV lower (about 14% of a typical barrier) in 24, and that much higher in 11. Only 10 of the lower ones were converged saddles that lead to the products, and those were at most 0.5 eV lower.", "As a test of the program alone, VASP made r²SCAN+rVV10 single points on the same structures for 1099 steps of smaller fragments without spin. Its barriers differed from our DFT code's by a mean 0.004 eV (0.6% of their mean size), and by at most 0.03."], "outcome": "The top is a saddle that was converged on DFT's forces, with a negative curvature along its mode. DFT relaxations from its two sides gave the structures before and after it. Those could stop at 0.05 eV/Å, so either may be a shelf and no true minimum.", "top_above_the_reactants_eV": {"rev-vdW-DF2": 0.82, "r²SCAN+rVV10": 0.76, "optB88-vdW": 0.89, "RPBE": 0.96, "range": "0.20 eV, 23% of their mean size (0.13 eV without RPBE)"}, "reaction_energy_eV": {"rev-vdW-DF2": -0.95, "r²SCAN+rVV10": -1.09, "optB88-vdW": -0.96, "RPBE": -1.11, "range": "0.16 eV, 16% of their mean size (0.14 eV without RPBE)", "signs": "agree"}, "rates": {"about": "By transition-state theory, at kT/h over the highest in free energy of the top and the two sides, with no tunnelling, diffusion or count of equivalent paths. Where two fragments meet, a constant is per site, and is to be multiplied by both coverages. The adsorbate's atoms vibrate harmonically on a rigid slab, with imaginary modes and those under 50 cm⁻¹ raised to that, which understates the entropy of what is loosely bound.", "°C": [200, 300, 400], "forward": {"rev-vdW-DF2_zero_point_change_to_the_top_eV": -0.19, "rev-vdW-DF2_prefactor_over_the_top_at_300_°C_per_s": "1.0e+13", "log10_rate_constant_per_s": {"rev-vdW-DF2": [6.2, 7.4, 8.3], "r²SCAN+rVV10": [6.8, 8.0, 8.8], "optB88-vdW": [5.5, 6.9, 7.8], "RPBE": [4.7, 6.2, 7.3], "range": [2.1, 1.8, 1.5], "range_without_RPBE": [1.3, 1.1, 1.0]}}, "backward": {"rev-vdW-DF2_zero_point_change_to_the_top_eV": -0.06, "rev-vdW-DF2_prefactor_over_the_top_at_300_°C_per_s": "1.2e+12", "log10_rate_constant_per_s": {"rev-vdW-DF2": [-6.2, -3.0, -0.7], "r²SCAN+rVV10": [-7.0, -3.7, -1.3], "optB88-vdW": [-7.0, -3.7, -1.3], "RPBE": [-9.4, -5.7, -3.0], "range": [3.2, 2.7, 2.3], "range_without_RPBE": [0.8, 0.7, 0.6]}}}, "in_rev-vdW-DF2": {"apart": {"NHN*": "N to 1 Ir (×2)", "H*": "H to 2 Ir", "N2*": "N to 1 Ir"}, "along_the_path": {"before": {"eV_against_the_top_on_the_structures_mesh": -0.83, "parting_N2–H3_Å": 1.03, "bonded": "N to 1 Ir (×2)"}, "top": {"eV_against_the_top_on_the_structures_mesh": 0.0, "parting_N2–H3_Å": 1.22, "bonded": "N to 2 Ir; N to 1 Ir"}, "after": {"eV_against_the_top_on_the_structures_mesh": -1.57, "parting_N2–H3_Å": 4.1, "bonded": "N to 1 Ir; H to 2 Ir"}}, "at_the_top": {"bonds_to_the_slab_Å": {"N1–Ir(s)": [1.89, 2.4], "N2–Ir(s)": [2.21]}, "own_bonds_Å": {"N1–N2": 1.23, "N2–H3": 1.22}, "bader_charge_e": -0.4, "bader_charges_e": {"N1": -0.36, "N2": -0.33, "H3": 0.28}, "work_function_eV": {"clean": 5.53, "with_it": 5.59}, "d_band_centre_of_the_bonded_atoms_when_clean_eV": -1.9, "largest_move_of_a_slab_atom_Å": 0.16, "wavenumbers_cm-1": "868i 164 178 281 373 467 968 1149 1496", "structure_Å": "N1 0.00 0.00 1.41; N2 -0.43 1.14 1.55; H3 -0.09 1.91 0.66; Ir(s) 0.43 -1.28 0.09; Ir(s) -1.91 0.49 0.04"}}, "run_times": ["a search for a fragment's poses with the learned potential PET-MAD (75 atoms): 223 s on 16 vCPUs (AMD EPYC).", "a search for a step's saddles with the learned potential PET-MAD (75 atoms): 1,124 s on 16 vCPUs (AMD EPYC).", "rev-vdW-DF2 search for a saddle and its ends in our DFT code, with the learned potential PET-MAD choosing the steps, 2 runs (75 atoms): 538 to 1,121 s each on 16 vCPUs (AMD EPYC).", "rev-vdW-DF2 relaxation of a slab in our DFT code (72 atoms): 37 s on 16 vCPUs (AMD EPYC).", "rev-vdW-DF2 single point on a slab in our DFT code, with a search for lower electronic states, 3 runs (72 to 75 atoms): 23 to 721 s each on 16 vCPUs (AMD EPYC, Intel Xeon).", "r²SCAN+rVV10 single point on a slab in our DFT code, with a search for lower electronic states, 2 runs (72 to 75 atoms): 120 to 612 s each on 16 vCPUs (AMD EPYC, Intel Xeon).", "optB88-vdW single point on a slab in our DFT code, with a search for lower electronic states, 2 runs (72 to 75 atoms): 48 to 205 s each on 16 vCPUs (AMD EPYC, Intel Xeon).", "RPBE single point on a slab in our DFT code, with a search for lower electronic states, 2 runs (72 to 75 atoms): 37 s each on 16 vCPUs (AMD EPYC).", "searches for saddles and their ends with a learned potential, and not DFT (75 atoms): 42 s on one shared H100.", "rev-vdW-DF2 force constants of an adsorbate by finite differences in our DFT code (75 atoms): 482 s on 16 vCPUs (Intel Xeon)."]}